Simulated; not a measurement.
{"series": "Mg through sheets with a divacancy", "what_changes": "the sheet", "about": "These values are gathered from the members' own records, and the series may have further members that aren't given here. A pair of members is compared in the methods that have both. The methods disagree on it if two put it in opposite orders, each by more than any stated margin, and it's otherwise too close to tell if one is within that margin. Signs are counted likewise. A percentage is null where the mean size is within the margin. Agreement between methods doesn't show that they're right.", "quantities": [{"quantity": "the barrier for one neutral atom to pass through, from where it lands on the upper face (0 where it falls into the opening; a low one can hide a deep trap, as it leaves out the energy to get away), in eV", "methods_and_checks": ["Plane-wave PAW DFT in our DFT code, on a neutral, free-standing sheet. r²SCAN+rVV10 (in TaS₂ and NbS₂, rev-vdW-DF2) relaxed the minima and paths, which the learned potential PET-MAD-S 1.6 proposed, and the other functionals are single points at its structures. The barriers are unchecked, as we found no measured one for a metal's passage through a known opening. Against related measurements, mostly on supported sheets or bulk crystals, r²SCAN+rVV10 missed two of our marks. Taking a top under the free atom's energy plus 0.3 eV as passable, it gave 4 of 5 reported outcomes (3 of them inferred with DFT's help), but not the only one that was blocked, Au at bilayer silica. For K on graphene it gave a binding 46% (0.46 eV) stronger, and a height just over 7% lower, than those on graphite, against marks of 25% and 7%. It met our marks on 6 bond lengths in graphene's holes (1.2% off on average; 4 are EXAFS fits of N-doped carbon powders) and on adatoms' sites and magnetism (5 of 6 right, but not Co's site). The search can miss a lower path or minimum. A second one, with other random starts and twice the effort, moved 5 of 58 random cases' barriers by over 0.1 eV: one down by 0.4 eV (53%), and four up by 8 to 14%. Another learned potential led DFT to a barrier over 0.1 eV lower in 2 of 27 (by 4 to 5%), and to such a deeper minimum in 1 of 28 (by 7% of its binding). Cells about twice as large moved 10 barriers by 0.05 eV on average (1.5% of their mean, but 45% of the smallest), and their binding energies by up to 7%, though the cases that depend most on the k-mesh weren't among them. In 4 cases VASP, on the same structures, differed by up to 0.02 eV in the barrier (at most 8%) and up to 0.13 eV in the binding energy (29% of that one)."], "members": [{"member": "graphene", "note": "A trap lies on the path, out of which the atom has to climb about 0.9 eV in r²SCAN+rVV10, more than the barrier from above. In r²SCAN+rVV10 the opening holds the atom 1.8 eV more tightly than the perfect sheet does, so getting away costs more than passing.", "r²SCAN+rVV10": 0.14, "HSE06+rVV10": 0.29, "rev-vdW-DF2": 0.25, "RPBE": 0.32}, {"member": "monolayer h-BN", "note": "In r²SCAN+rVV10 the opening holds the atom 5.7 eV more tightly than the perfect sheet does, so getting away costs more than passing.", "r²SCAN+rVV10": 0.19, "HSE06+rVV10": 0.18, "rev-vdW-DF2": 0.25, "RPBE": 0.29}], "agreement": {"margin": 0.1, "all methods": {"on_each_member's_sign": {"agree": 2, "disagree": 0}, "on_each_pair's_order": {"agree": 0, "disagree": 0, "too_close_to_tell": 1}}, "HSE06+rVV10 against r²SCAN+rVV10": {"on_each_member's_sign": {"agree": 2, "disagree": 0}, "on_each_pair's_order": {"agree": 0, "disagree": 0, "too_close_to_tell": 1}, "mean_difference": 0.07, "mean_absolute_difference_as_percent_of_the_mean_size": 48.5, "mean_absolute_difference_in_changes_between_members_as_percent_of_their_mean_size": null}, "rev-vdW-DF2 against r²SCAN+rVV10": {"on_each_member's_sign": {"agree": 2, "disagree": 0}, "on_each_pair's_order": {"agree": 0, "disagree": 0, "too_close_to_tell": 1}, "mean_difference": 0.085, "mean_absolute_difference_as_percent_of_the_mean_size": 51.5, "mean_absolute_difference_in_changes_between_members_as_percent_of_their_mean_size": null}, "RPBE against r²SCAN+rVV10": {"on_each_member's_sign": {"agree": 2, "disagree": 0}, "on_each_pair's_order": {"agree": 0, "disagree": 0, "too_close_to_tell": 1}, "mean_difference": 0.14, "mean_absolute_difference_as_percent_of_the_mean_size": 84.8, "mean_absolute_difference_in_changes_between_members_as_percent_of_their_mean_size": null}}}, {"quantity": "the atom's binding energy in the deepest minimum that was found at the opening with the sheet's atoms in their places, from the free atom (positive where it binds), in eV", "methods_and_checks": ["Plane-wave PAW DFT in our DFT code, on a neutral, free-standing sheet. r²SCAN+rVV10 (in TaS₂ and NbS₂, rev-vdW-DF2) relaxed the minima and paths, which the learned potential PET-MAD-S 1.6 proposed, and the other functionals are single points at its structures. The barriers are unchecked, as we found no measured one for a metal's passage through a known opening. Against related measurements, mostly on supported sheets or bulk crystals, r²SCAN+rVV10 missed two of our marks. Taking a top under the free atom's energy plus 0.3 eV as passable, it gave 4 of 5 reported outcomes (3 of them inferred with DFT's help), but not the only one that was blocked, Au at bilayer silica. For K on graphene it gave a binding 46% (0.46 eV) stronger, and a height just over 7% lower, than those on graphite, against marks of 25% and 7%. It met our marks on 6 bond lengths in graphene's holes (1.2% off on average; 4 are EXAFS fits of N-doped carbon powders) and on adatoms' sites and magnetism (5 of 6 right, but not Co's site). The search can miss a lower path or minimum. A second one, with other random starts and twice the effort, moved 5 of 58 random cases' barriers by over 0.1 eV: one down by 0.4 eV (53%), and four up by 8 to 14%. Another learned potential led DFT to a barrier over 0.1 eV lower in 2 of 27 (by 4 to 5%), and to such a deeper minimum in 1 of 28 (by 7% of its binding). Cells about twice as large moved 10 barriers by 0.05 eV on average (1.5% of their mean, but 45% of the smallest), and their binding energies by up to 7%, though the cases that depend most on the k-mesh weren't among them. In 4 cases VASP, on the same structures, differed by up to 0.02 eV in the barrier (at most 8%) and up to 0.13 eV in the binding energy (29% of that one)."], "members": [{"member": "graphene", "r²SCAN+rVV10": 1.98, "HSE06+rVV10": 1.72, "rev-vdW-DF2": 1.09, "RPBE": 0.47}, {"member": "monolayer h-BN", "r²SCAN+rVV10": 5.81, "HSE06+rVV10": 5.82, "rev-vdW-DF2": 5.31, "RPBE": 4.89}], "agreement": {"margin": 0.1, "all methods": {"on_each_member's_sign": {"agree": 2, "disagree": 0}, "on_each_pair's_order": {"agree": 1, "disagree": 0}}, "HSE06+rVV10 against r²SCAN+rVV10": {"on_each_member's_sign": {"agree": 2, "disagree": 0}, "on_each_pair's_order": {"agree": 1, "disagree": 0}, "mean_difference": -0.125, "mean_absolute_difference_as_percent_of_the_mean_size": 3.5, "mean_absolute_difference_in_changes_between_members_as_percent_of_their_mean_size": 7.0}, "rev-vdW-DF2 against r²SCAN+rVV10": {"on_each_member's_sign": {"agree": 2, "disagree": 0}, "on_each_pair's_order": {"agree": 1, "disagree": 0}, "mean_difference": -0.695, "mean_absolute_difference_as_percent_of_the_mean_size": 17.8, "mean_absolute_difference_in_changes_between_members_as_percent_of_their_mean_size": 10.2}, "RPBE against r²SCAN+rVV10": {"on_each_member's_sign": {"agree": 2, "disagree": 0}, "on_each_pair's_order": {"agree": 1, "disagree": 0}, "mean_difference": -1.21, "mean_absolute_difference_as_percent_of_the_mean_size": 31.2, "mean_absolute_difference_in_changes_between_members_as_percent_of_their_mean_size": 15.4}}}]}